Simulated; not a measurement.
{"formula": "FrRb2F3", "space_group": "Immm", "property": "spin–orbit splittings at the band edges", "method": {"name": "r²SCAN with spin–orbit coupling", "program": "dft", "known_error": "In our tests on 11 semiconductors with no atom heavier than tellurium, r²SCAN's split-off energies were typically 5% under the measured ones (in Carrier and Wei, arXiv:cond-mat/0403409), while its gaps are usually too narrow, and its spin splittings have had only one test against measurement (Sakano et al., arXiv:1205.3005)."}, "notes": ["The bands, and so the gap, were made self-consistent with spin–orbit coupling, with no atom moved.", "The crystal has an inversion, which with time reversal keeps every level twofold, so no band's spins are split.", "Coordinates of k are in the reciprocal axes of the conventional cell.", "The remaining notes are on the crystal's structure and ground state.", "Nearly all the compounds of Fr from which the hull is built are copies of like elements' compounds, so a missing competing phase is likelier than usual.", "The gap of a halide in r²SCAN is typically 25 to 35% too narrow, by our tests.", "With spin–orbit coupling a gap in r²SCAN is usually too narrow, so it needn't be nearer the real one than the gap without."], "values": {"r²SCAN_gap_without_the_coupling_eV": 5.58, "r²SCAN_gap_with_the_coupling_eV": 5.42, "valence_top_at": "zone-boundary point k = (0.5, 0, 0.5)", "conduction_bottom_at": "Γ", "valence_spin_splitting_meV": 0, "valence_spin_splitting_coefficient_α_eV_Å": 0, "conduction_spin_splitting_meV": 0, "conduction_spin_splitting_coefficient_α_eV_Å": 0}, "structure": {"cell": {"a": 4.109, "b": 5.852, "c": 12.343}, "sites": [["Fr", "2a", 0, 0, 0], ["Rb", "4i", 0, 0, 0.3335], ["F", "2d", 0.5, 0, 0.5], ["F", "4j", 0.5, 0, 0.1823]], "relaxed_in": "r²SCAN", "starting_structure": "a guess, made by putting other elements into another crystal's structure, with its cell estimated from like compounds, by learned potentials and a fit to DFT's volumes"}, "ground_state": {"method": "r²SCAN", "program": "dft", "energy_above_hull_meV_per_atom": 15, "magnetic_order": "none"}, "notes_on_the_results": {"notes": ["Without the coupling, neither edge is a threefold level that lies clear of the other bands, so no split-off energy is given."]}, "run_times": {"this_property": ["r²SCAN+SOC single point with band energies (6 atoms, 64 k-points, with a search for the band edges over many further k-points): 51 s on 16 vCPUs (Intel Xeon)."]}}